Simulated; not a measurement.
{"material": "amorphous Zr₀.₈Hf₀.₂O₂ on InAs", "family": "amorphous insulators on silicon, germanium and other cubic channels", "design": {"channel": "InAs", "host": "Zr", "guest": "Hf", "share": 0.2, "nitrogen": 0}, "what": "one periodic stack of amorphous Zr₀.₈Hf₀.₂O₂ and InAs(001), with two interfaces", "formula": "Hf10In48Zr40As40O112", "method": "A stack is periodic, with two abrupt interfaces on InAs(001), and has no native oxide, interlayer, hydrogen or fixed charge. Both of the channel's faces end in In. The insulator has just enough extra anions to take the electrons of the faces' cut bonds. The insulator was melted and quenched between the faces by the learned potential PET-MAD, with every mass set to 25 u, under restraints that keep the channel whole, its back bonds free of anions, the anions apart and the film unpolarised. Then r²SCAN relaxed it for up to about eight steps at one k-point, with the channel's inner planes held, and lined up the two sides by the potentials at their atoms. The insulator's edges are medians over 6 cells of the glass alone, which PET-MAD quenched and r²SCAN relaxed. They are from PBE0 with 1/ε∞ of exact exchange, in one snapshot of PET-MAD's zero-point and 300 K vibrations. The channel's edges are HSE06's at r²SCAN's lattice, with the valence edge raised as spin–orbit coupling raises r²SCAN's. The code is our DFT code, but for the channel's lattice and spin–orbit shift and the glass's ε∞, which are VASP's.", "check_against_measurements": {"summary": "This method failed its check, against internal photoemission from one group on 12 channels and photoemission from seven groups on silicon. Between channels, a change in the insulator's conduction edge over the channel's valence edge was 0.68 eV off (root mean square), where 0.5 was allowed and predicting no change gives 0.70. A change of insulator was 0.69 eV off for electrons, against 0.64, and 0.87 for holes, against 0.92. Without silica, both were about twice as far off as predicting no change. Against internal photoemission, the conduction edges of insulators other than silica lay 0.5 eV too low on silicon, on average, and 0.5 eV too high on germanium. Barriers for holes were 0.7 eV too high on average, and Al₂O₃'s and HfO₂'s on silicon 0.9 to 2.3 eV too high. Nine of the alloy channels weren't compared, SiGe among them. The channel's gap, which the barrier for electrons subtracts, is unchecked, as are the density, the permittivity and the bonds.", "properties": {}}, "caveats": ["The potential feels no long-range field, and it sets where the ions near the interface end up, and so the interface's dipole. Melting eight pairs again in r²SCAN moved their mean barriers by up to 0.7 eV, and the standard errors leave that out.", "A stack has a gap if r²SCAN gives it over 0.3 eV at its one k-point. The others are averaged in, and the mean is unsound if they are the majority.", "By our own rule, a cell is partly crystallised if its cations' strongest Bragg peak is over half a perfect crystal's. Glassy ones have 0.15 to 0.4 of it, and some lie between.", "The hybrid's gaps of these glasses can miss those of real films by about 2 eV either way. Silica's is 9.9 eV against a measured 8.9 (Afanas'ev and Stesmans, 2000)."], "this_stack": {"electron_barrier_ev": 2.542, "hole_barrier_ev": 2.745, "r2scan_gap_at_one_k_point_ev": 1.196}, "mean_of_all_stacks": {"electron_barrier_ev": 2.753, "hole_barrier_ev": 2.535, "percent_with_a_gap": 100.0}, "partly_crystallised": false, "strongest_bragg_peak_of_the_cations": 0.245, "mean_atom_of_the_channel_faces": {"bonds_to_insulator_anions": 2.438, "bonds_to_insulator_cations": 0.062, "bonds_along_the_face": 0.0, "share_with_under_four_bonds": 0.0}, "largest_force_left_ev_angstrom": 0.535, "quench_ps": 13.8, "structure_from_learned_potential": {"lattice_angstrom": [[12.219, 0.0, 0.0], [0.0, 12.219, 0.0], [0.0, 0.0, 31.799]], "sites_fractional": [["In", 0.9822, 0.9878, 0.4698], ["In", 0.2773, 0.27, 0.4849], ["In", 0.0321, 0.5112, 0.4911], ["In", 0.2397, 0.7237, 0.4794], ["In", 0.5304, 0.0189, 0.4819], ["In", 0.7373, 0.2217, 0.4755], ["In", 0.5039, 0.5134, 0.4796], ["In", 0.755, 0.759, 0.4827], ["As", 0.1351, 0.3805, 0.4359], ["As", 0.3829, 0.1279, 0.4369], ["As", 0.135, 0.8727, 0.4338], ["As", 0.3757, 0.6235, 0.4296], ["As", 0.6275, 0.3753, 0.4347], ["As", 0.8737, 0.1246, 0.4245], ["As", 0.6347, 0.8813, 0.4323], ["As", 0.8852, 0.621, 0.4408], ["In", 0.0089, 0.2606, 0.3845], ["In", 0.2578, 0.0047, 0.3856], ["In", 0.9994, 0.7461, 0.3866], ["In", 0.2486, 0.4993, 0.383], ["In", 0.5012, 0.2529, 0.3853], ["In", 0.748, 0.9973, 0.3802], ["In", 0.5048, 0.7552, 0.3852], ["In", 0.7568, 0.5024, 0.3875], ["As", 0.125, 0.125, 0.3362], ["As", 0.375, 0.375, 0.3362], ["As", 0.125, 0.625, 0.3362], ["As", 0.375, 0.875, 0.3362], ["As", 0.625, 0.125, 0.3362], ["As", 0.875, 0.375, 0.3362], ["As", 0.625, 0.625, 0.3362], ["As", 0.875, 0.875, 0.3362], ["In", 0.0, 0.0, 0.2882], ["In", 0.25, 0.25, 0.2882], ["In", 0.0, 0.5, 0.2882], ["In", 0.25, 0.75, 0.2882], ["In", 0.5, 0.0, 0.2882], ["In", 0.75, 0.25, 0.2882], ["In", 0.5, 0.5, 0.2882], ["In", 0.75, 0.75, 0.2882], ["As", 0.125, 0.375, 0.2402], ["As", 0.375, 0.125, 0.2402], ["As", 0.125, 0.875, 0.2402], ["As", 0.375, 0.625, 0.2402], ["As", 0.625, 0.375, 0.2402], ["As", 0.875, 0.125, 0.2402], ["As", 0.625, 0.875, 0.2402], ["As", 0.875, 0.625, 0.2402], ["In", 0.0, 0.25, 0.1921], ["In", 0.25, 0.0, 0.1921], ["In", 0.0, 0.75, 0.1921], ["In", 0.25, 0.5, 0.1921], ["In", 0.5, 0.25, 0.1921], ["In", 0.75, 0.0, 0.1921], ["In", 0.5, 0.75, 0.1921], ["In", 0.75, 0.5, 0.1921], ["As", 0.125, 0.125, 0.1441], ["As", 0.375, 0.375, 0.1441], ["As", 0.125, 0.625, 0.1441], ["As", 0.375, 0.875, 0.1441], ["As", 0.625, 0.125, 0.1441], ["As", 0.875, 0.375, 0.1441], ["As", 0.625, 0.625, 0.1441], ["As", 0.875, 0.875, 0.1441], ["In", 0.9899, 0.003, 0.0946], ["In", 0.2463, 0.2582, 0.098], ["In", 0.9897, 0.5117, 0.0962], ["In", 0.2473, 0.7501, 0.094], ["In", 0.493, 0.0079, 0.0997], ["In", 0.7512, 0.2501, 0.094], ["In", 0.5004, 0.4963, 0.0933], ["In", 0.7618, 0.7428, 0.0958], ["As", 0.1254, 0.391, 0.052], ["As", 0.3722, 0.134, 0.0528], ["As", 0.1182, 0.879, 0.0451], ["As", 0.3666, 0.6167, 0.0436], ["As", 0.6275, 0.3742, 0.042], ["As", 0.854, 0.1104, 0.0439], ["As", 0.6286, 0.8828, 0.0583], ["As", 0.87, 0.6205, 0.04], ["In", 0.9996, 0.2461, 0.0166], ["In", 0.2442, 0.018, 0.0049], ["In", 0.0264, 0.7307, 0.9949], ["In", 0.2273, 0.5013, 0.991], ["In", 0.505, 0.2292, 0.999], ["In", 0.6818, 0.9939, 0.9901], ["In", 0.4831, 0.7794, 0.0139], ["In", 0.7061, 0.5196, 0.9854], ["O", 0.1506, 0.4367, 0.7429], ["O", 0.3363, 0.7181, 0.8402], ["O", 0.7182, 0.7798, 0.5494], ["O", 0.5663, 0.1822, 0.7158], ["O", 0.5744, 0.866, 0.964], ["O", 0.1139, 0.7018, 0.6918], ["O", 0.2073, 0.8403, 0.8874], ["Zr", 0.6877, 0.6691, 0.8296], ["O", 0.9193, 0.7984, 0.7134], ["O", 0.9496, 0.7945, 0.9379], ["O", 0.0053, 0.8724, 0.8606], ["Hf", 0.963, 0.287, 0.832], ["O", 0.8162, 0.8601, 0.7871], ["O", 0.1418, 0.415, 0.6594], ["O", 0.9656, 0.3229, 0.6884], ["O", 0.5364, 0.6752, 0.8631], ["O", 0.7047, 0.3558, 0.6553], ["O", 0.4499, 0.7691, 0.6897], ["Zr", 0.4137, 0.5605, 0.8386], ["O", 0.8311, 0.2186, 0.5845], ["O", 0.0497, 0.3003, 0.8907], ["Zr", 0.6348, 0.6306, 0.5564], ["O", 0.8742, 0.8194, 0.6106], ["O", 0.4977, 0.4163, 0.8703], ["O", 0.5883, 0.9952, 0.6078], ["O", 0.2381, 0.912, 0.6991], ["O", 0.7451, 0.6271, 0.7703], ["Zr", 0.9293, 0.9525, 0.9108], ["O", 0.7055, 0.5053, 0.8421], ["O", 0.7355, 0.7304, 0.8909], ["Zr", 0.6785, 0.0465, 0.8781], ["O", 0.5312, 0.7688, 0.5995], ["O", 0.9698, 0.0675, 0.531], ["O", 0.1811, 0.9996, 0.8058], ["O", 0.6137, 0.6513, 0.493], ["O", 0.0628, 0.6268, 0.6086], ["O", 0.0147, 0.2695, 0.7689], ["O", 0.3664, 0.8934, 0.9881], ["O", 0.2828, 0.4351, 0.8482], ["Zr", 0.4493, 0.4904, 0.7394], ["Hf", 0.6754, 0.9442, 0.7736], ["Zr", 0.6762, 0.1331, 0.5832], ["Zr", 0.9687, 0.4155, 0.7417], ["O", 0.2068, 0.4755, 0.5876], ["O", 0.7081, 0.4049, 0.9313], ["O", 0.5369, 0.5516, 0.7917], ["O", 0.8702, 0.6761, 0.8335], ["Zr", 0.8944, 0.6712, 0.8973], ["O", 0.1416, 0.6242, 0.5191], ["Zr", 0.5878, 0.7443, 0.9216], ["Zr", 0.4565, 0.8421, 0.8388], ["Zr", 0.3998, 0.9031, 0.7188], ["O", 0.7771, 0.0314, 0.7344], ["O", 0.4637, 0.9183, 0.5248], ["Hf", 0.0475, 0.456, 0.609], ["Hf", 0.7121, 0.4528, 0.7779], ["O", 0.8689, 0.4289, 0.6182], ["O", 0.8769, 0.6136, 0.6654], ["O", 0.4183, 0.7911, 0.9159], ["O", 0.5748, 0.9188, 0.8865], ["O", 0.929, 0.3451, 0.9728], ["O", 0.3838, 0.9782, 0.8693], ["O", 0.6479, 0.3063, 0.5609], ["O", 0.6458, 0.1162, 0.5159], ["O", 0.4272, 0.0249, 0.6726], ["O", 0.0407, 0.0647, 0.9171], ["O", 0.3241, 0.5618, 0.6969], ["Zr", 0.3656, 0.3652, 0.9049], ["O", 0.0259, 0.8092, 0.7877], ["O", 0.1439, 0.6423, 0.8648], ["O", 0.0038, 0.5863, 0.7528], ["O", 0.7795, 0.9957, 0.5769], ["O", 0.3501, 0.5598, 0.9036], ["Zr", 0.8045, 0.3869, 0.5595], ["Hf", 0.8951, 0.7033, 0.7684], ["O", 0.8655, 0.2966, 0.5095], ["Zr", 0.8774, 0.406, 0.9223], ["O", 0.5916, 0.3825, 0.7382], ["O", 0.9795, 0.121, 0.8204], ["O", 0.2054, 0.7434, 0.7663], ["O", 0.4636, 0.3962, 0.6202], ["O", 0.3616, 0.595, 0.6162], ["O", 0.0287, 0.2746, 0.6073], ["O", 0.5206, 0.5118, 0.5468], ["O", 0.9768, 0.5201, 0.8918], ["O", 0.8305, 0.3115, 0.8711], ["O", 0.2848, 0.0598, 0.9426], ["O", 0.6054, 0.814, 0.8069], ["Zr", 0.9413, 0.9536, 0.8106], ["O", 0.8999, 0.8617, 0.5037], ["Zr", 0.1892, 0.6003, 0.7343], ["Zr", 0.5984, 0.0477, 0.6749], ["Hf", 0.2378, 0.3749, 0.7909], ["O", 0.8039, 0.4626, 0.722], ["O", 0.1367, 0.1776, 0.9859], ["Hf", 0.2217, 0.6418, 0.5794], ["O", 0.3172, 0.5418, 0.78], ["O", 0.5418, 0.0812, 0.9649], ["O", 0.8342, 0.5722, 0.9419], ["O", 0.323, 0.728, 0.5374], ["O", 0.2511, 0.785, 0.6114], ["O", 0.1437, 0.2326, 0.5216], ["Zr", 0.1263, 0.2325, 0.6614], ["Zr", 0.4901, 0.6532, 0.6497], ["O", 0.9899, 0.424, 0.5479], ["O", 0.0753, 0.9083, 0.5808], ["O", 0.2919, 0.2156, 0.8842], ["O", 0.2137, 0.2166, 0.8034], ["Zr", 0.101, 0.1267, 0.7683], ["O", 0.6562, 0.6202, 0.6245], ["Zr", 0.1022, 0.8467, 0.7269], ["O", 0.5301, 0.1864, 0.6328], ["O", 0.0059, 0.9919, 0.7454], ["Hf", 0.656, 0.3527, 0.8736], ["O", 0.8336, 0.9943, 0.8597], ["O", 0.9454, 0.1122, 0.6652], ["Zr", 0.5328, 0.2395, 0.775], ["O", 0.4034, 0.3706, 0.6961], ["O", 0.6467, 0.0578, 0.8147], ["Zr", 0.9755, 0.7304, 0.6505], ["O", 0.283, 0.2706, 0.6391], ["O", 0.7287, 0.138, 0.6485], ["Zr", 0.3993, 0.8469, 0.5715], ["Zr", 0.4305, 0.9648, 0.9352], ["Zr", 0.8573, 0.2492, 0.6475], ["O", 0.7625, 0.5355, 0.5465], ["O", 0.8654, 0.393, 0.7934], ["Zr", 0.549, 0.3173, 0.6732], ["Hf", 0.924, 0.9211, 0.561], ["Zr", 0.1584, 0.7871, 0.832], ["O", 0.4282, 0.1313, 0.7989], ["O", 0.1639, 0.6495, 0.9612], ["O", 0.4028, 0.2009, 0.5649], ["O", 0.5613, 0.5412, 0.689], ["O", 0.2102, 0.4042, 0.9333], ["O", 0.4042, 0.3484, 0.778], ["Zr", 0.0012, 0.227, 0.5451], ["O", 0.1695, 0.1745, 0.7161], ["O", 0.5658, 0.9489, 0.7269], ["Zr", 0.6963, 0.8659, 0.6049], ["O", 0.4264, 0.3299, 0.9582], ["O", 0.5936, 0.6397, 0.9683], ["O", 0.6256, 0.1955, 0.8878], ["Zr", 0.4846, 0.3453, 0.5611], ["O", 0.0856, 0.4093, 0.8233], ["Zr", 0.7475, 0.5161, 0.6642], ["Zr", 0.3621, 0.1298, 0.6194], ["Zr", 0.3061, 0.0916, 0.8336], ["O", 0.0404, 0.8961, 0.6654], ["Zr", 0.8797, 0.9769, 0.6919], ["Zr", 0.1547, 0.1796, 0.925], ["Zr", 0.2717, 0.7063, 0.9117], ["Hf", 0.1771, 0.9291, 0.6284], ["O", 0.7784, 0.0012, 0.9359], ["O", 0.6506, 0.3107, 0.8097], ["O", 0.3986, 0.8936, 0.7833], ["O", 0.7295, 0.9169, 0.6648], ["O", 0.4002, 0.3734, 0.5058], ["O", 0.1858, 0.0936, 0.6326], ["Zr", 0.1301, 0.4704, 0.8792], ["O", 0.3244, 0.9791, 0.595], ["Zr", 0.3084, 0.4417, 0.6461]]}, "structure_after_r2scan": {"lattice_angstrom": [[12.219, 0.0, 0.0], [0.0, 12.219, 0.0], [0.0, 0.0, 31.799]], "sites_fractional": [["In", 0.979, 0.9863, 0.4737], ["In", 0.2824, 0.257, 0.4934], ["In", 0.0302, 0.5092, 0.4897], ["In", 0.2339, 0.7216, 0.4788], ["In", 0.5284, 0.0187, 0.4804], ["In", 0.7306, 0.2244, 0.4777], ["In", 0.505, 0.5161, 0.4808], ["In", 0.7485, 0.756, 0.4858], ["As", 0.1415, 0.377, 0.4378], ["As", 0.3814, 0.1294, 0.4365], ["As", 0.1313, 0.8746, 0.4349], ["As", 0.3757, 0.6255, 0.4302], ["As", 0.6279, 0.3784, 0.4349], ["As", 0.8725, 0.1258, 0.4279], ["As", 0.6359, 0.8801, 0.4329], ["As", 0.8812, 0.6219, 0.4414], ["In", 0.0103, 0.2618, 0.3868], ["In", 0.2568, 0.0048, 0.386], ["In", 0.9975, 0.7462, 0.3873], ["In", 0.248, 0.4986, 0.3841], ["In", 0.5017, 0.2545, 0.3859], ["In", 0.7504, 0.9994, 0.3815], ["In", 0.5048, 0.7561, 0.3856], ["In", 0.7579, 0.5027, 0.3875], ["As", 0.125, 0.125, 0.3362], ["As", 0.375, 0.375, 0.3362], ["As", 0.125, 0.625, 0.3362], ["As", 0.375, 0.875, 0.3362], ["As", 0.625, 0.125, 0.3362], ["As", 0.875, 0.375, 0.3362], ["As", 0.625, 0.625, 0.3362], ["As", 0.875, 0.875, 0.3362], ["In", 0.0, 0.0, 0.2882], ["In", 0.25, 0.25, 0.2882], ["In", 0.0, 0.5, 0.2882], ["In", 0.25, 0.75, 0.2882], ["In", 0.5, 0.0, 0.2882], ["In", 0.75, 0.25, 0.2882], ["In", 0.5, 0.5, 0.2882], ["In", 0.75, 0.75, 0.2882], ["As", 0.125, 0.375, 0.2402], ["As", 0.375, 0.125, 0.2402], ["As", 0.125, 0.875, 0.2402], ["As", 0.375, 0.625, 0.2402], ["As", 0.625, 0.375, 0.2402], ["As", 0.875, 0.125, 0.2402], ["As", 0.625, 0.875, 0.2402], ["As", 0.875, 0.625, 0.2402], ["In", 0.0, 0.25, 0.1921], ["In", 0.25, 0.0, 0.1921], ["In", 0.0, 0.75, 0.1921], ["In", 0.25, 0.5, 0.1921], ["In", 0.5, 0.25, 0.1921], ["In", 0.75, 0.0, 0.1921], ["In", 0.5, 0.75, 0.1921], ["In", 0.75, 0.5, 0.1921], ["As", 0.125, 0.125, 0.1441], ["As", 0.375, 0.375, 0.1441], ["As", 0.125, 0.625, 0.1441], ["As", 0.375, 0.875, 0.1441], ["As", 0.625, 0.125, 0.1441], ["As", 0.875, 0.375, 0.1441], ["As", 0.625, 0.625, 0.1441], ["As", 0.875, 0.875, 0.1441], ["In", 0.9904, 0.0016, 0.094], ["In", 0.2468, 0.2574, 0.0968], ["In", 0.9915, 0.5091, 0.0944], ["In", 0.2459, 0.7482, 0.0925], ["In", 0.4956, 0.0048, 0.0984], ["In", 0.7532, 0.2479, 0.093], ["In", 0.4998, 0.4942, 0.092], ["In", 0.7646, 0.74, 0.0948], ["As", 0.1234, 0.3845, 0.0489], ["As", 0.3684, 0.1271, 0.0514], ["As", 0.1079, 0.868, 0.0432], ["As", 0.3607, 0.6087, 0.0423], ["As", 0.622, 0.3651, 0.04], ["As", 0.851, 0.1036, 0.0432], ["As", 0.6266, 0.8751, 0.0564], ["As", 0.8636, 0.6106, 0.0379], ["In", 0.9958, 0.2391, 0.0141], ["In", 0.2392, 0.0051, 0.0057], ["In", 0.0142, 0.7188, 0.9907], ["In", 0.2238, 0.4929, 0.987], ["In", 0.4989, 0.2178, 0.9957], ["In", 0.6734, 0.9787, 0.9867], ["In", 0.4818, 0.7656, 0.0119], ["In", 0.6908, 0.5037, 0.98], ["O", 0.1465, 0.4193, 0.7403], ["O", 0.3201, 0.7112, 0.8383], ["O", 0.7153, 0.7788, 0.5545], ["O", 0.5316, 0.1891, 0.7079], ["O", 0.5656, 0.8517, 0.9614], ["O", 0.0974, 0.692, 0.6905], ["O", 0.1879, 0.8301, 0.8848], ["Zr", 0.6646, 0.6511, 0.8204], ["O", 0.905, 0.7872, 0.713], ["O", 0.9343, 0.7728, 0.9328], ["O", 0.9814, 0.8503, 0.8547], ["Hf", 0.9563, 0.2633, 0.8311], ["O", 0.7786, 0.8076, 0.7907], ["O", 0.1426, 0.4205, 0.6582], ["O", 0.9818, 0.3027, 0.6861], ["O", 0.5221, 0.6637, 0.8606], ["O", 0.681, 0.3997, 0.6486], ["O", 0.4282, 0.7892, 0.6923], ["Zr", 0.3949, 0.5529, 0.8376], ["O", 0.8274, 0.2214, 0.5936], ["O", 0.0427, 0.2798, 0.8879], ["Zr", 0.6369, 0.6233, 0.5621], ["O", 0.8552, 0.8238, 0.6175], ["O", 0.4842, 0.3965, 0.8667], ["O", 0.5818, 0.0057, 0.6077], ["O", 0.2211, 0.9105, 0.6977], ["O", 0.7342, 0.59, 0.7566], ["Zr", 0.918, 0.9315, 0.9054], ["O", 0.6882, 0.4851, 0.8342], ["O", 0.7204, 0.7083, 0.8832], ["Zr", 0.6656, 0.027, 0.8761], ["O", 0.5184, 0.7869, 0.6035], ["O", 0.9643, 0.0576, 0.5366], ["O", 0.1746, 0.9809, 0.8015], ["O", 0.6097, 0.6547, 0.4991], ["O", 0.0504, 0.6225, 0.6087], ["O", 0.0109, 0.2498, 0.7679], ["O", 0.3636, 0.8836, 0.9894], ["O", 0.2714, 0.4202, 0.8468], ["Zr", 0.4387, 0.4968, 0.7386], ["Hf", 0.6523, 0.9149, 0.7711], ["Zr", 0.6749, 0.1393, 0.583], ["Zr", 0.971, 0.3945, 0.7406], ["O", 0.209, 0.4811, 0.5848], ["O", 0.6925, 0.3854, 0.9262], ["O", 0.5166, 0.5572, 0.7917], ["O", 0.8572, 0.6368, 0.827], ["Zr", 0.8771, 0.6497, 0.8908], ["O", 0.1325, 0.6273, 0.5188], ["Zr", 0.5778, 0.731, 0.9169], ["Zr", 0.4399, 0.8309, 0.8378], ["Zr", 0.3796, 0.9214, 0.7196], ["O", 0.7942, 0.9873, 0.75], ["O", 0.4583, 0.9217, 0.5238], ["Hf", 0.0502, 0.4478, 0.6059], ["Hf", 0.718, 0.4198, 0.775], ["O", 0.8874, 0.4125, 0.6199], ["O", 0.8438, 0.6142, 0.67], ["O", 0.404, 0.7808, 0.9146], ["O", 0.5652, 0.8942, 0.8836], ["O", 0.9128, 0.3305, 0.9707], ["O", 0.377, 0.9701, 0.8694], ["O", 0.6505, 0.3059, 0.5593], ["O", 0.6363, 0.1187, 0.5175], ["O", 0.4086, 0.0315, 0.6667], ["O", 0.0323, 0.0392, 0.9144], ["O", 0.314, 0.5653, 0.6963], ["Zr", 0.3533, 0.3426, 0.9015], ["O", 0.0021, 0.7962, 0.7835], ["O", 0.1283, 0.6283, 0.8628], ["O", 0.9957, 0.5665, 0.7495], ["O", 0.7718, 0.9971, 0.5793], ["O", 0.3395, 0.5551, 0.9008], ["Zr", 0.8072, 0.3852, 0.5644], ["Hf", 0.882, 0.6797, 0.7653], ["O", 0.8575, 0.2852, 0.5149], ["Zr", 0.8627, 0.3866, 0.9192], ["O", 0.5896, 0.3919, 0.7327], ["O", 0.9679, 0.0973, 0.8168], ["O", 0.1861, 0.7319, 0.7657], ["O", 0.4548, 0.4046, 0.6152], ["O", 0.3542, 0.6032, 0.6164], ["O", 0.0597, 0.274, 0.6011], ["O", 0.5281, 0.5031, 0.5475], ["O", 0.9631, 0.5002, 0.8895], ["O", 0.8191, 0.2917, 0.8676], ["O", 0.2752, 0.0407, 0.9425], ["O", 0.5693, 0.7871, 0.7979], ["Zr", 0.9065, 0.9374, 0.8016], ["O", 0.8914, 0.8583, 0.5057], ["Zr", 0.176, 0.5882, 0.7334], ["Zr", 0.5749, 0.0525, 0.6719], ["Hf", 0.2275, 0.3581, 0.7896], ["O", 0.8082, 0.4061, 0.7149], ["O", 0.1281, 0.1669, 0.982], ["Hf", 0.2099, 0.647, 0.5797], ["O", 0.2994, 0.5341, 0.7792], ["O", 0.5352, 0.0689, 0.9617], ["O", 0.818, 0.5534, 0.9378], ["O", 0.3128, 0.7302, 0.5372], ["O", 0.2497, 0.7875, 0.6129], ["O", 0.1266, 0.2136, 0.5126], ["Zr", 0.131, 0.2353, 0.6619], ["Zr", 0.4709, 0.6743, 0.652], ["O", 0.9863, 0.4219, 0.5456], ["O", 0.0619, 0.8881, 0.5835], ["O", 0.2846, 0.1955, 0.8823], ["O", 0.2101, 0.1983, 0.8017], ["Zr", 0.095, 0.1076, 0.7666], ["O", 0.6353, 0.6312, 0.6297], ["Zr", 0.0891, 0.8346, 0.7258], ["O", 0.5081, 0.2005, 0.6143], ["O", 0.0006, 0.98, 0.7424], ["Hf", 0.6408, 0.3341, 0.8684], ["O", 0.8187, 0.9796, 0.8557], ["O", 0.8912, 0.1113, 0.6698], ["Zr", 0.5139, 0.2413, 0.7673], ["O", 0.4103, 0.3831, 0.691], ["O", 0.6276, 0.0186, 0.8145], ["Zr", 0.9559, 0.7185, 0.6515], ["O", 0.2853, 0.2712, 0.6398], ["O", 0.6845, 0.1801, 0.6528], ["Zr", 0.3884, 0.8512, 0.5696], ["Zr", 0.4216, 0.9503, 0.9348], ["Zr", 0.8347, 0.269, 0.6569], ["O", 0.7681, 0.5376, 0.5528], ["O", 0.8674, 0.3756, 0.7927], ["Zr", 0.5426, 0.3157, 0.6626], ["Hf", 0.9118, 0.9126, 0.5639], ["Zr", 0.1331, 0.7754, 0.8306], ["O", 0.424, 0.1269, 0.7918], ["O", 0.1563, 0.6414, 0.9596], ["O", 0.3607, 0.2128, 0.5551], ["O", 0.5448, 0.5852, 0.6988], ["O", 0.2032, 0.3968, 0.9302], ["O", 0.3922, 0.3487, 0.7737], ["Zr", 0.9988, 0.2194, 0.5456], ["O", 0.1669, 0.1591, 0.7147], ["O", 0.5482, 0.9638, 0.7258], ["Zr", 0.6831, 0.8698, 0.6075], ["O", 0.4177, 0.3175, 0.9556], ["O", 0.584, 0.6308, 0.966], ["O", 0.6117, 0.1782, 0.8825], ["Zr", 0.4833, 0.3394, 0.5593], ["O", 0.0759, 0.3926, 0.8206], ["Zr", 0.7058, 0.5372, 0.6826], ["Zr", 0.3427, 0.1325, 0.6115], ["Zr", 0.306, 0.066, 0.8255], ["O", 0.0246, 0.8907, 0.6654], ["Zr", 0.8709, 0.9638, 0.6927], ["Zr", 0.148, 0.1519, 0.9219], ["Zr", 0.257, 0.697, 0.9091], ["Hf", 0.1669, 0.9258, 0.6294], ["O", 0.7671, 0.9821, 0.9323], ["O", 0.6431, 0.2864, 0.8032], ["O", 0.3786, 0.9099, 0.7859], ["O", 0.7102, 0.9338, 0.6686], ["O", 0.4055, 0.3749, 0.5033], ["O", 0.174, 0.0921, 0.631], ["Zr", 0.1175, 0.4545, 0.8767], ["O", 0.3032, 0.9816, 0.5884], ["Zr", 0.3058, 0.4486, 0.6441]]}, "definitions": "The barrier for holes is the channel's valence edge less the insulator's, and that for electrons is the insulator's conduction edge less the channel's. By our own rule, the glass's valence edge passes over one filled level for every 20 anions, which in oxides usually puts it 0.2 to 0.7 eV under the highest, and with nitrogen can put it further. Its conduction edge passes over up to as many empty levels that are spread over fewer than ten atoms.", "run_times": ["r²SCAN and HSE06 on the channel's crystal in our DFT code (8 atoms): 52 s on 16 vCPUs (AMD EPYC).", "melt, quench and vibrations of the glass with PET-MAD, 6 runs (105 atoms): 776 to 2,480 s each on 4 vCPUs (AMD EPYC, Intel Xeon).", "r²SCAN relaxation of the glass in our DFT code, 6 runs (105 atoms): 126 to 591 s each on 16 vCPUs (AMD EPYC, Intel Xeon).", "levels of the glass in our DFT code, once with HSE06 and twice with dielectric-dependent PBE0, 6 runs (105 atoms): 230 to 538 s each on 16 vCPUs (AMD EPYC, Intel Xeon).", "melt and quench of the insulator on the channel with PET-MAD, 10 runs (250 atoms): 624 to 1,853 s each on 16 vCPUs (AMD EPYC, Intel Xeon).", "r²SCAN relaxation of the stack in our DFT code, 10 runs (250 atoms): 372 to 615 s each on 16 vCPUs (AMD EPYC, Intel Xeon)."]}